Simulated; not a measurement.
{"formula": "Y2Ag3AuAl4", "space_group": "P-4m2", "property": "plasma frequency and Fermi velocity", "method": {"name": "r²SCAN", "program": "The DFT code and BoltzTraP2 26.3.1", "known_error": "In our tests on 28 metals, its plasma frequencies missed the measured ones by 13% in the median and were mostly too high, most of all in the magnets Fe and FeSn, at 1.7 and 2.6 times the measured."}, "notes": ["BoltzTraP2 interpolated the bands from 1650 irreducible k-points. The sums over the Fermi surface are at 300 K, without spin–orbit coupling. The plasma frequency is Drude's, unscreened. All electrons are taken to have one mean free path λ, which isn't calculated. Correlations that make electrons heavier are left out."], "structure": {"cell": {"a": 4.289, "c": 10.717}, "sites": [["Y", "2g", 0, 0.5, 0.2488], ["Ag", "1a", 0, 0, 0], ["Ag", "2g", 0, 0.5, 0.6363], ["Au", "1b", 0.5, 0.5, 0], ["Al", "1c", 0.5, 0.5, 0.5], ["Al", "1d", 0, 0, 0.5], ["Al", "2g", 0, 0.5, 0.8679]], "relaxed_in": "r²SCAN", "starting_structure": "a calculated one from the Alexandria database"}, "values": {"plasma_frequency_eV": 5.53, "rms_fermi_velocity_1e5_m_per_s": 7.17, "resistivity_times_mean_free_path_1e-16_ohm_m2": 12.1, "lowest_plasma_frequency_eV": 4.99, "highest_plasma_frequency_eV": 5.78, "resistivity_times_mean_free_path_along_best_axis_1e-16_ohm_m2": 10.9, "resistivity_times_mean_free_path_along_worst_axis_1e-16_ohm_m2": 15.3}, "ground_state": {"method": "r²SCAN", "program": "dft", "energy_above_hull_meV_per_atom": 66, "magnetic_order": "none"}, "notes_on_the_results": {"notes": ["The plasma frequency is 5.78 eV in the ab plane and 4.99 along c, with a root mean square of 5.53. On their own k-mesh, these sums have 0.45 states per eV and atom at the Fermi level.", "The resistivity times λ is 10.9 × 10⁻¹⁶ Ω m² in the ab plane and 15.3 along c, with a harmonic mean of 12.1."]}, "run_times": {"this_property": ["r²SCAN single point with band energies (10 atoms, 256 k-points, bands at 50 k-points): 16 s on 4 vCPUs (AMD EPYC).", "r²SCAN single point with band energies, 9 runs (10 atoms, 256 k-points): from 13 s (bands at 112 k-points) to 25 s (bands at 825 k-points) on 16 vCPUs (AMD EPYC), summing to 3.0 min.", "BoltzTraP2, band interpolation and Boltzmann transport, 5 runs (10 atoms, 7 bands): from 6 s (50 irreducible k-points) to 25 s (1,650 irreducible k-points) on 4 vCPUs (AMD EPYC), summing to 55 s.", "Together these used 53 vCPU-minutes."]}}